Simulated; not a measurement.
{"formula": "NbO", "space_group": "Pm-3m", "property": "electric field gradients and quadrupole couplings", "method": {"name": "r²SCAN", "program": "dft", "known_error": "In our tests on 74 crystals, 83 quadrupole couplings of various elements lay typically 10% from the measured ones, and within 25% four times in five, though small ones can be far off."}, "notes": ["The gradients are for atoms at rest. Vzz is the tensor's principal value of largest size. A coupling is the size of eQVzz/h, for the isotope's tabulated quadrupole moment Q (Stone, IAEA, INDC(NDS)-0833, 2021)."], "caution": "Some of these results are doubtful; see the notes after them.", "values": {"sites": {"Nb": {"Vzz_1e21_V_per_m2": -11.5, "asymmetry": 0.0, "Vzz_axis": "along ⟨100⟩", "isotope": "93Nb", "quadrupole_coupling_size_MHz": 88.8, "highest_NQR_line_MHz": 14.8}, "O": {"Vzz_1e21_V_per_m2": -1.61, "asymmetry": 0.0, "isotope": "17O", "quadrupole_coupling_size_MHz": 0.999, "highest_NQR_line_MHz": 0.3}}}, "structure": {"cell": {"a": 4.218}, "sites": [["Nb", "3c", 0, 0.5, 0.5], ["O", "3d", 0.5, 0, 0]], "relaxed_in": "r²SCAN", "starting_structure": "a measured one from the Crystallography Open Database"}, "ground_state": {"method": "r²SCAN", "program": "dft", "energy_above_hull_meV_per_atom": 0, "magnetic_order": "none"}, "notes_on_the_results": {"notes": ["By Löwdin's projections, Nb's d orbitals hold 3.87 electrons, and dxy + dx²−y² − (dxz + dyz)/2 − dz² is −0.90, with z along the axis of Vzz. These counts move charge from anions to cations, so they compare only between sites with like neighbours, and to about 0.03 electron. A positive imbalance makes Vzz more positive, but uneven p orbitals, which aren't counted, often outweigh it.", "At O, a coarser mesh of k-points may change the gradient by up to a quarter, or by 0.04 × 10²¹ V/m² where it is small."]}, "run_times": {"this_property": ["r²SCAN single point with electric field gradients, 2 runs (6 atoms): 4 s (2,916 k-points) and 5 s (5,324 k-points) on 4 vCPUs (AMD EPYC).", "r²SCAN single point (6 atoms, 1,372 k-points): 3 s on 4 vCPUs (AMD EPYC).", "Together these used 48 vCPU-seconds."]}}